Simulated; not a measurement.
{"formula": "Zr3Au", "space_group": "Pm-3n", "property": "plasma frequency and Fermi velocity", "method": {"name": "r²SCAN", "program": "The DFT code and BoltzTraP2 26.3.1", "known_error": "In our tests on 28 metals, its plasma frequencies missed the measured ones by 13% in the median and were mostly too high, most of all in the magnets Fe and FeSn, at 1.7 and 2.6 times the measured."}, "notes": ["BoltzTraP2 interpolated the bands from 140 irreducible k-points. The sums over the Fermi surface are at 300 K, without spin–orbit coupling. The plasma frequency is Drude's, unscreened. All electrons are taken to have one mean free path λ, which isn't calculated. Correlations that make electrons heavier are left out."], "structure": {"cell": {"a": 5.508}, "sites": [["Zr", "6c", 0.25, 0, 0.5], ["Au", "2a", 0, 0, 0]], "relaxed_in": "r²SCAN", "starting_structure": "a measured one from the Crystallography Open Database"}, "values": {"plasma_frequency_eV": 3.67, "rms_fermi_velocity_1e5_m_per_s": 3.37, "resistivity_times_mean_free_path_1e-16_ohm_m2": 14.0}, "ground_state": {"method": "r²SCAN", "program": "dft", "energy_above_hull_meV_per_atom": 0, "magnetic_order": "none"}, "run_times": {"this_property": ["r²SCAN single point with band energies, 4 runs (8 atoms, 256 k-points): from 5 s (bands at 28 k-points) to 12 s (bands at 140 k-points) on 4 vCPUs (AMD EPYC), summing to 34 s.", "r²SCAN single point with band energies, 2 runs (8 atoms, 256 k-points, bands at 320 k-points): 13 to 14 s each on 16 vCPUs.", "BoltzTraP2, band interpolation and Boltzmann transport, 3 runs (8 atoms, 7 bands): from 3 s (28 irreducible k-points) to 4 s (140 irreducible k-points) on 4 vCPUs (AMD EPYC), summing to 10 s.", "Together these used 10 vCPU-minutes."]}}